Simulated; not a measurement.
{"formula": "BaSr2Ca4", "space_group": "P3m1", "property": "plasma frequency and Fermi velocity", "method": {"name": "r²SCAN", "program": "The DFT code and BoltzTraP2 26.3.1", "known_error": "In our tests on 28 metals, its plasma frequencies missed the measured ones by 13% in the median and were mostly too high, most of all in the magnets Fe and FeSn, at 1.7 and 2.6 times the measured."}, "notes": ["BoltzTraP2 interpolated the bands from 486 irreducible k-points. The sums over the Fermi surface are at 300 K, without spin–orbit coupling. The plasma frequency is Drude's, unscreened. All electrons are taken to have one mean free path λ, which isn't calculated. Correlations that make electrons heavier are left out.", "These are the figures of the magnetic order that is given, and can change much with that order."], "caution": "Some of these results are doubtful; see the notes after them.", "values": {"plasma_frequency_eV": 1.0, "rms_fermi_velocity_1e5_m_per_s": 1.71, "resistivity_times_mean_free_path_1e-16_ohm_m2": 95.1, "lowest_plasma_frequency_eV": 0.52, "highest_plasma_frequency_eV": 1.17, "resistivity_times_mean_free_path_along_best_axis_1e-16_ohm_m2": 72.5, "resistivity_times_mean_free_path_along_worst_axis_1e-16_ohm_m2": 252}, "structure": {"cell": {"a": 4.141, "c": 23.633}, "sites": [["Ba", "1a", 0, 0, 0], ["Sr", "1a", 0, 0, 0.2894], ["Sr", "1a", 0, 0, 0.5743], ["Ca", "1b", "1/3", "2/3", 0.1455], ["Ca", "1b", "1/3", "2/3", 0.8497], ["Ca", "1c", "2/3", "1/3", 0.4311], ["Ca", "1c", "2/3", "1/3", 0.7156]], "relaxed_in": "r²SCAN", "starting_structure": "a calculated one from the Alexandria database"}, "ground_state": {"method": "r²SCAN", "program": "dft", "energy_above_hull_meV_per_atom": 21, "magnetic_order": "ferrimagnetic", "kind_of_order_is_decided_in_this_method": false}, "notes_on_the_results": {"notes": ["Those differ slightly, which adds to the error of any difference between the runs, and can by itself fail a check.", "The plasma frequency is 1.17 eV in the ab plane and 0.52 along c, with a root mean square of 1.00.", "The resistivity times λ is 72.5 × 10⁻¹⁶ Ω m² in the ab plane and 252 along c, with a harmonic mean of 95.1.", "The mean plasma frequency is 0.73 eV for the spin of the positive moments and 0.68 eV for the spin of the negative moments, which add in squares. In these sums the two spins have 0.27 and 0.38 states per eV and atom, with root-mean-square velocities of 1.95 and 1.52 × 10⁵ m/s. With one relaxation time, the current's spin polarisation is 7%, in favour of the spin of the positive moments.", "The remaining notes are on the crystal's structure and ground state.", "The magnetic order is undecided, since the lowest states are too close to rank with confidence. DFT often gives a metal weak moments that the real one lacks, so this one's may not be real.", "The magnetic order is in doubt, since the runs that ranked the orders may have filled the orbitals differently."]}, "run_times": {"this_property": ["r²SCAN single point with band energies, 8 runs (7 atoms, 288 k-points, spin-polarised): from 68 s (bands at 196 k-points) to 2.0 min (bands at 486 k-points) on 16 vCPUs (AMD EPYC), summing to 12 min.", "r²SCAN single point with band energies, 10 runs (7 atoms, 288 k-points, spin-polarised): from 5.4 min (bands at 320 k-points) to 8.6 min (bands at 486 k-points) on 16 vCPUs, summing to 66 min.", "r²SCAN single point with band energies (7 atoms, 288 k-points, bands at 486 k-points, spin-polarised): 3.7 min on 32 vCPUs (AMD EPYC).", "BoltzTraP2, band interpolation and Boltzmann transport, 4 runs (7 atoms): from 4 s (19 bands, 32 irreducible k-points) to 6 s (22 bands, 486 irreducible k-points) on 4 vCPUs (AMD EPYC), summing to 19 s.", "Together these used 23 vCPU-hours."]}}